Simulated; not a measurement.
{"formula": "Ti6FeTe2", "space_group": "P-62m", "property": "optical response and colour of a metal", "method": {"name": "r²SCAN", "program": "dft", "known_error": "In our tests on 21 metals, its reflectance near 633 nm missed the measured one by 4 percentage points in the median, but by 19 to 28 in copper, TiN and AuAl₂, and in an earlier test by 38 in VN."}, "notes": ["The spectrum is that of independent particles, without local fields or spin–orbit coupling. The free electrons' damping isn't calculated, but taken as 0.1 eV. The transitions between bands are smeared by 0.1 eV, and their lifetimes, which would smooth peaks and dips, are left out.", "A reflectance is a flat surface's at normal incidence, and the colour is that of its mirror reflection in daylight. They and ε are means over polarisations. The film is free-standing and has that mean ε, and the sunlight is AM1.5G. The sphere is far smaller than the wavelength, and a value for a range is a mean over photon energy. The dip is the lowest clear local minimum from 390 to 750 nm, and its place is only rough.", "These are the figures of the magnetic order that is given, and can change much with that order. The plasma energy and colour can be far off if the moments are false.", "The lowest plasmon is taken as the first energy at which ε₁ rises through zero with an ε₂ under 2, or under 5 if that zero is sharp. The strongest peak of energy loss can lie far higher. Over 8 eV ε₁ often grazes zero, so the plasmon can be many eV wide, and another zero could have counted. Its energy hasn't been tested against measurement.", "The remaining notes are on the crystal's structure and ground state.", "r²SCAN can give a metal moments that are too large, or that the real one lacks, and can choose the wrong order."], "values": {"unscreened_plasma_energy_of_free_electrons_eV": 2.67, "least_unscreened_plasma_energy_over_polarisations_eV": 1.45, "polarisation_of_plasmon_and_onset": "along c", "lowest_plasmon_eV": 18.12, "interband_onset_eV": null, "reflectance_percent": {"450 nm": 52, "550 nm": 50, "633 nm": 54, "650 nm": 54}, "permittivity_at_633_nm": {"ε1": 2.2, "ε2": 23}, "dip_in_reflectance": {"wavelength_nm": 530, "reflectance_percent": 50}, "interband_ε2": {"0.5 eV": 42, "0.75 eV": 43, "1 eV": 37, "1.25 eV": 34, "1.5 eV": 29, "2 eV": 22, "3 eV": 19, "5 eV": 7.4}, "colour_CIELAB": {"L*": 77, "a*": 3, "b*": -1, "C*": 3}, "sunlight_absorbed_by_an_opaque_piece_percent": 43, "daylight_through_a_10_nm_film_percent": 22, "width_of_hyperbolic_range_eV": 0.0, "absorption_of_a_small_sphere_in_water_um2_per_um3": {"400 to 700 nm": 12, "700 to 1350 nm": 4.3}, "mean_interband_ε2_from_800_to_2500_nm": 37}, "structure": {"cell": {"a": 7.269, "c": 3.421}, "sites": [["Ti", "3f", 0.3958, 0, 0], ["Ti", "3g", 0.7594, 0, 0.5], ["Fe", "1a", 0, 0, 0], ["Te", "2d", "1/3", "2/3", 0.5]], "relaxed_in": "r²SCAN", "starting_structure": "a calculated one from the Alexandria database"}, "ground_state": {"method": "r²SCAN", "program": "dft", "energy_above_hull_meV_per_atom": 51, "magnetic_order": "ferrimagnetic"}, "notes_on_the_results": {"notes": ["The free electrons' plasma energy is 2.67 eV (1.5 across c and 4.2 along c). The plasmon is given for light polarised along c, where the crystal conducts best. That polarisation's ε₁ first rises through zero at 0.80 eV, but with an ε₂ of 38 that is too damped to count as a plasmon. The lowest zero that is sharp, or has little loss, is the plasmon at 18.12 eV.", "For light polarised along c, the ε₂ of the transitions between bands is already over 1 at 0.3 eV, the lowest energy that is looked at, so no onset is given. A clear window, in which it stays under 1 just above the plasmon, is looked for only where the plasmon lies under 5 eV.", "The absorption of a small sphere of it in water has no strong, clear peak between 0.5 and 5 eV, but rises to 60 μm² per μm³ by 5 eV. The sphere's plasmon needs ε₁ near −3.5 and a small ε₂.", "From 0.3 eV, the lowest energy that is looked at, to 0.79 eV, ε₁ is negative for one polarisation and positive for another, and that is the widest of several such stretches. But to count as hyperbolic it has to be larger in size than ε₂ in both, and no such range is 0.05 eV wide. Within that stretch it comes nearest at 0.55 eV, where ε is 23 + 43i across c and −24 + 43i along c."]}, "run_times": {"this_property": ["r²SCAN single point with independent-particle optics (9 atoms, 720 k-points, 144 bands, k·p interpolation between the k-points, spin-polarised): 3.2 min on 4 vCPUs (AMD EPYC)."]}}